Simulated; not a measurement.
{"property": "capture of carriers at a defect's level", "host": "wurtzite GaN", "formula": "GaN", "space_group": "P6_3mc", "defect": "B on a site of Ga next to P on a site of N", "symbol": "B_Ga–P_N", "level": "(+1/0)", "series": ["Capture at the levels of B_Ga–P_N in wurtzite GaN", "Capture at the (+1/0) level of B_Ga in wurtzite GaN, alone and with a neighbouring defect", "Capture at the (+1/0) level of P_N in wurtzite GaN, alone and with a neighbouring defect"], "method": "Every value is calculated by DFT, and not measured, in our plane-wave PAW DFT code. Each is under its method's name: the screened hybrid HSE06; DD-r²SCAN, which is r²SCAN with a share of 1/ε∞ = 0.184 of unscreened exact exchange; the middle-range hybrid HISS; or plain r²SCAN, whose gap is too narrow. The cell has 156 sites, on r²SCAN's lattice, with one mean-value k-point and smooth cutoffs centred on 480 eV (HSE06 and HISS) and 510 eV (DD-r²SCAN and r²SCAN). Each charge's start came from a search of many sites, shapes and spins in r²SCAN and HSE06, on an earlier build. HSE06 relaxed those starts. To find two states that a downhill path joins, one charge's structure is then given the other charge and relaxed. Each method relaxed both states at those spins, and followed each along the line through the minima, with closed shells kept unpolarised. Lower electronic states were searched for at both minima's structures, and not at the other points. The points take a looser SCF tolerance than the default, which moved a test's energy by under 0.2 meV. Where the carrier leaves its orbital on the defect, the difference of the two curves is extended as a straight line. Levels have Kumagai and Oba's correction (Phys. Rev. B 89, 195205), and count from that method's own band edges. The ions beyond the cell are added, as a second vibration that a point charge displaces, to the relaxation energies, Huang–Rhys factors, light, barriers and cross-sections. Cross-sections follow Alkauskas, Yan and Van de Walle (Phys. Rev. B 90, 075202), on each method's anharmonic curves. All take HSE06's electron–phonon coupling with the bands within 26 meV of the edge, uncorrected for the cell's charge, and a point charge's Sommerfeld factor at HSE06's harmonic mean mass. That analysis is by our own code. There is no spin–orbit coupling, dispersion term, vibrational entropy or narrowing of the gap by vibrations.", "lab_check": {"result": "This kind missed most of the marks that were set before it was compared with measurements. Only its levels passed. The figures are HSE06's, mostly for Si, Ge and GaN, and no gate oxide or silicon nitride was checked.", "levels": "Passed in HSE06 and DD-r²SCAN, and missed in the other two. 55 of 57 were found, and missed by 0.13 eV on average (10% of the gap), and by up to 0.67. DD-r²SCAN's missed by 0.13, HISS's by 0.18 and r²SCAN's by 0.28. Differences within a host missed by 0.14 eV, which is 90% of their mean size, though those over 0.2 eV had the right sign in 93% of pairs. The only three in oxides (Ga₂O₃ and ZnO) were all about 0.4 eV too shallow (34 to 71% of their depth). HSE06's gaps of GaN and AlN are 8% too narrow, and the other hybrids' 5 to 16% too wide. Oxides' gaps may be further off.", "relaxation_energies": "Missed. 20 were too large by 0.17 eV on average (53% of the measured mean), as an offset and not a factor, and the other hybrids' were larger still. In GaN about 0.07 eV of that comes from how the measured ones are defined. Changes within a host were good to 28%, and those over 0.1 eV had the right sign in 96% of pairs. Ten phonon energies were 37% too low, largely as they leave out the ions beyond the cell.", "light": "Missed. All 16 energies were too low, by 0.45 eV on average (17%; DD-r²SCAN's missed by 12% and HISS's by 11%) and by up to 1.3 in ZnO, though changes over 0.2 eV within a host all had the right sign. Ten widths in GaN were within 11% on average, but their order was unreliable.", "cross_sections": "Missed badly. 30 of 44 got a value. The 16 that release under three times their relaxation energy were off by a median factor of 10, and by up to 10⁵. The other 14 were off by a median factor of about 6,000, and by up to 10¹⁰ or more, nearly all too low, as were all 7 at attractive centres.", "barriers": "Missed. The cross-sections' own had a value for only 11, which missed by 0.02 eV on average, or as much as their size. Of the 16 classical barriers on the curves, 8 were under 0.1 eV, and the rest were 0.12 to 2.3 eV. So a high barrier or a small cross-section here doesn't show that the real capture is slow."}, "known_error": "A random sample, of 69 levels of 25 defects, was repeated in HSE06 in a cell about twice as large, at one k-point. In gaps over 2 eV the levels moved by 0.3% of the gap on average, the relaxation energies by 1.5% of their mean and the barriers by 5% of theirs. In narrower gaps those were 1.3%, 7% and 27%, the last mostly in a few cases. Cross-sections typically moved under twofold, but at worst by over 10⁵ (in Ge). By the later, fuller set of those repeats, about one in nine distances between the minima, and one in seven Huang–Rhys factors, moved by 10% or more. Searching 26 crossings in all coordinates changed their barriers by about 20% of their mean, and lowered 5 by over 0.1 eV. In a small cell, VASP's HSE06 repeated 172 sums of the two relaxation energies to 0.3% of their mean in the wider gaps, and to 0.5% in the narrower. In one more it ended in another electronic state, and was 55% higher. A barrier that rests on an extended curve is rough. Searching 61 defects again, with three times the random moves, found a lower state at 7 of their 183 stable charges (4%).", "definitions": "Q is the mass-weighted distance along the straight line from the higher charge's minimum (x = 0) to the lower's (x = 1). A charge's relaxation energy is its energy at the other's structure above its own minimum. Its phonon energy is from the cell's curvature along Q about that minimum, and its Huang–Rhys factor counts the phonons in its relaxation. A barrier on the curves is the least classical energy at which the two states meet, with the carrier at its band's edge. Tunnelling or a crossing off the line can make a real activation energy far lower, and a repulsive centre's field adds to it. Marcus's is (released − λ)²/4λ, for the mean relaxation energy λ, where the two are within twofold. A capture is inverted if it releases more than the final charge's relaxation energy. Light's energies are vertical ones, between the level and that band's edge. They're given where they lie in the gap and both charges keep the carrier on the defect, and don't show that it glows. A width is at half height, for a Gaussian. It takes one vibration along the line for all those in the cell, and so is narrower than they would give wherever soft and stiff ones both take part. A cross-section is for direct capture by many phonons alone, into one final structure, and is the coefficient over √(3kT/m), with the density-of-states mass. It leaves out capture through excited or hydrogen-like states, other vibrations, Auger capture and light, so a real one can be far larger. The carrier is taken to be in its band, though many oxides trap holes by themselves. A host's atom between the sites, with an empty site beside it, has sometimes just swung aside by about 1 Å, with its bonds whole. A small v is a vacancy.", "notes_with_values_in_HSE06_unless_they_name_another_method": ["Some of these results are doubtful; see the notes after them."], "band_gap_eV": {"HSE06": 3.21, "DD-r²SCAN": 3.69, "HISS": 4.06, "r²SCAN": 2.36}, "level_above_valence_band_eV": {"HSE06": 0.36, "DD-r²SCAN": 0.58, "HISS": 0.61, "r²SCAN": 0.02}, "distance_between_the_minima_u½Å": {"HSE06": 1.11, "DD-r²SCAN": 1.2, "HISS": 1.41, "r²SCAN": 0.79}, "longest_move_of_an_atom_Å": {"HSE06": 0.15, "DD-r²SCAN": 0.16, "HISS": 0.19, "r²SCAN": 0.1}, "part_of_each_relaxation_energy_from_ions_beyond_the_cell_eV": 0.14, "states": [{"charge": 1, "net_spin_μB": 1, "structure_in_HSE06": "One P lies on a 4-fold site of N, with 1 B at 2.15 Å, 3 Ga at 2.25 to 2.26 Å and 3 N at 2.83 to 2.87 Å. One B lies 0.41 Å from a 4-fold site of Ga, with 3 N at 1.57 to 1.58 Å and 1 P at 2.15 Å. Those two atoms are 2.15 Å apart.", "relaxation_is_a_rough_one_from_an_extended_curve_in": "HSE06, DD-r²SCAN, HISS and r²SCAN", "relaxation_energy_eV": {"HSE06": 0.47, "DD-r²SCAN": 0.5, "HISS": 0.67, "r²SCAN": 0.29}, "phonon_energy_meV": {"HSE06": 47, "DD-r²SCAN": 45, "HISS": 46, "r²SCAN": 40}, "Huang_Rhys_factor": {"HSE06": 8.4, "DD-r²SCAN": 9.5, "HISS": 13.0, "r²SCAN": 5.2}}, {"charge": 0, "net_spin_μB": 0, "structure_in_HSE06": "One P lies on a 4-fold site of N, with 1 B at 1.96 Å, 3 Ga at 2.24 Å and 3 N at 2.84 to 2.86 Å. One B lies on a 4-fold site of Ga, with 3 N at 1.63 to 1.65 Å and 1 P at 1.96 Å. Those two atoms are 1.96 Å apart.", "relaxation_energy_eV": {"HSE06": 0.67, "DD-r²SCAN": 0.75, "HISS": 0.95, "r²SCAN": 0.39}, "phonon_energy_meV": {"HSE06": 64, "DD-r²SCAN": 65, "HISS": 66, "r²SCAN": 60}, "Huang_Rhys_factor": {"HSE06": 9.8, "DD-r²SCAN": 11.0, "HISS": 14.0, "r²SCAN": 5.7}}], "electron_capture": {"reaction": "B_Ga–P_N(+1) + e⁻ → B_Ga–P_N(0)", "centre": "attractive", "energy_released_eV": {"HSE06": 2.85, "DD-r²SCAN": 3.11, "HISS": 3.45, "r²SCAN": 2.35}, "barrier_rests_on_an_extended_curve_in": "r²SCAN", "Marcus's_barrier_eV": {"HSE06": 2.31, "DD-r²SCAN": 2.46, "HISS": 2.15, "r²SCAN": "over 2.5"}, "emitted_light_eV": {"HSE06": 2.19, "DD-r²SCAN": 2.36, "HISS": 2.5, "r²SCAN": 1.95}, "its_width_at_0_K_eV": {"HSE06": 0.51, "DD-r²SCAN": 0.54, "HISS": 0.58, "r²SCAN": 0.43}, "doubts_on_the_cross_section": "In HSE06 the capture releases over three times its relaxation energy, where one vibration gives far too little, and other routes usually take over. An attractive centre often captures much faster through its hydrogen-like states.", "direct_multiphonon_cross_section_at_300_K_cm²": {"HSE06": "under 1e-24", "DD-r²SCAN": "under 1e-24", "HISS": "under 1e-24", "r²SCAN": "under 1e-24"}, "in_HSE06": {"coupling_eV_per_u½Å": 0.015, "coupling_taken_at": "B_Ga–P_N(+1)", "Sommerfeld_factor_at_300_K": 7.4}}, "hole_capture": {"reaction": "B_Ga–P_N(0) + h⁺ → B_Ga–P_N(+1)", "centre": "neutral", "energy_released_eV": {"HSE06": 0.36, "DD-r²SCAN": 0.58, "HISS": 0.61, "r²SCAN": 0.02}, "barrier_rests_on_an_extended_curve_in": "HSE06, DD-r²SCAN, HISS and r²SCAN", "barrier_on_the_curves_eV": {"HSE06": 0.01, "DD-r²SCAN": 0.0, "HISS": 0.0, "r²SCAN": 0.07}, "Marcus's_barrier_eV": {"HSE06": 0.02, "DD-r²SCAN": 0.0, "HISS": 0.01, "r²SCAN": 0.08}, "absorbed_light_that_frees_the_carrier_eV": {"HSE06": 1.03, "DD-r²SCAN": 1.33, "HISS": 1.56, "r²SCAN": 0.41}, "doubts_on_the_cross_section": "A value over 3.2e-14 cm² passes what s-wave scattering allows at 300 K, so it only shows that the capture is very fast.", "direct_multiphonon_cross_section_at_300_K_cm²": {"HSE06": 9.1e-14, "DD-r²SCAN": 1.3e-13, "HISS": 1.5e-13, "r²SCAN": 4.9e-15}, "its_range_among_the_hybrids_in_decades": 0.2, "in_HSE06": {"coupling_eV_per_u½Å": 0.16, "coupling_taken_at": "B_Ga–P_N(+1)", "Sommerfeld_factor_at_300_K": 1.0, "coefficient_at_300_K_cm³_per_s": 9.1e-07, "cross_section_cm²": {"150 K": 1.4e-13, "450 K": 6.8e-14}, "its_activation_energy_near_300_K_eV": -0.02}}, "agreement_between_methods": {"the_level_lies": {"in the gap's lower half": "HSE06, DD-r²SCAN, HISS and r²SCAN"}, "the_lower_barrier_on_the_curves_is": {"the hole's": "HSE06, DD-r²SCAN, HISS and r²SCAN"}, "the_electron's_capture_is": {"inverted": "HSE06, DD-r²SCAN, HISS and r²SCAN"}, "the_hole's_capture_is": {"not inverted": "HSE06, HISS and r²SCAN", "inverted": "DD-r²SCAN"}, "range_of_λ_among_the_hybrids_as_percent_of_its_mean": 37}, "atoms_in_HSE06": {"orbital_that_takes_the_carrier": "By Löwdin's projections at x = 0.5 and one k-point, which can make like atoms differ, it has 28% on P1 (mostly p), 9% on N2 (mostly p), 8% on N3 (mostly p), 8% on N1 (mostly p) and 5% on B1 (mostly p), and 9% on the half of the atoms that is furthest from the defect.", "bonds_and_near_distances_that_change_most_Å_from_+1_to_0": ["P1–B1 2.151 → 1.957", "N3–B1 1.576 → 1.651", "B1–N1 1.570 → 1.634", "N2–B1 1.572 → 1.634", "Ga4–N2 2.018 → 1.960", "Ga5–N3 2.086 → 2.033"], "columns": "atom | place at x = 0, in Å from the defect's middle | move to x = 1, in Å | moments at x = 0 and 1, in μB | Bader charges likewise", "nearest_atoms": ["P1 | -0.87 -0.51 -0.37 | 0.04 0.02 0.02 | 0.33 0.00 | -0.84 -1.14", "B1 | 0.87 0.51 0.37 | -0.12 -0.07 -0.05 | 0.06 0.00 | 2.03 1.95", "N1 | 0.62 1.91 -0.29 | 0.01 0.04 0.00 | 0.09 0.00 | -1.80 -1.79", "N2 | 1.96 -0.42 -0.29 | 0.05 -0.01 0.00 | 0.09 0.00 | -1.80 -1.79", "N3 | 0.63 0.36 1.92 | -0.01 -0.01 0.04 | 0.09 0.00 | -1.80 -1.78", "Ga4 | 3.74 0.36 0.25 | -0.02 -0.01 0.00 | 0.01 0.00 | 1.68 1.68", "Ga5 | -1.04 -0.60 2.73 | 0.02 0.01 -0.01 | 0.00 0.00 | 1.69 1.68"]}, "curves_in_HSE06": {"columns": "x | Q in u½Å | the cell's energy in eV above its own minimum, of B_Ga–P_N(+1) | of B_Ga–P_N(0). Brackets mark a point that the curve leaves out, as one charge's electrons are changing their state there or before it, and a dash one that wasn't obtained.", "points": ["-2.83 | -3.14 | 2.602 | (5.392)", "-2.08 | -2.31 | 1.402 | 3.785", "-1.36 | -1.51 | 0.598 | 2.424", "-0.66 | -0.73 | 0.142 | 1.316", "0.00 | 0.00 | 0.000 | 0.523", "0.25 | 0.28 | 0.020 | 0.304", "0.50 | 0.56 | 0.080 | 0.140", "0.75 | 0.83 | 0.176 | 0.036", "1.00 | 1.11 | (0.299) | 0.000", "1.50 | 1.66 | (0.599) | 0.158", "1.95 | 2.17 | – | 0.625", "2.40 | 2.66 | – | 1.428", "2.83 | 3.14 | – | 2.635"]}, "host_crystal": {"primitive_cell_Å": ["3.1839 0.0000 0.0000", "-1.5920 2.7574 0.0000", "0.0000 0.0000 5.1846"], "supercell_matrix": [[3, -1, 1], [-2, -3, 2], [1, -2, -2]], "nearest_image_Å": 12.6, "means_over_directions_in_r²SCAN": {"optical_permittivity": 5.43, "static_permittivity": 9.95, "mean_longitudinal_optical_phonon_meV": 91}, "masses_of_one_band_and_valley_in_HSE06": {"electron": {"density_of_states": 0.2, "harmonic_mean": 0.2}, "hole": {"density_of_states": 1.4, "harmonic_mean": 0.51}}}, "notes_on_the_results": {"notes_with_values_in_HSE06_unless_they_name_another_method": ["B_Ga–P_N(+1) is never the lowest charge (a negative U), by at least 0.15 eV: +4 and 0 are equal at 0.51 eV from the valence band's edge."]}, "run_times": ["HSE06 relaxation and search for lower electronic states in our DFT code, 3 runs (156 atoms): 20 to 30 s each on one H100.", "HSE06 in our DFT code: both charges' relaxations, the points of both curves, and the searches for lower electronic states (156 atoms): 183 s on one H100.", "HSE06 relaxation of the perfect supercell, and band edges in the primitive cell, in our DFT code (156 atoms): 19 s on one H200.", "HSE06 electron–phonon couplings with the band edges in our DFT code (156 atoms): 124 s on one H100.", "DD-r²SCAN in our DFT code: both charges' relaxations, the points of both curves, and the searches for lower electronic states (156 atoms): 216 s on one H100.", "DD-r²SCAN relaxation of the perfect supercell, and band edges in the primitive cell, in our DFT code (156 atoms): 17 s on one H200.", "HISS in our DFT code: both charges' relaxations, the points of both curves, and the searches for lower electronic states (156 atoms): 223 s on one H100.", "HISS relaxation of the perfect supercell, and band edges in the primitive cell, in our DFT code (156 atoms): 28 s on one H200.", "r²SCAN in our DFT code: both charges' relaxations, the points of both curves, and the searches for lower electronic states (156 atoms): 792 s on 32 vCPUs (AMD EPYC 9755).", "r²SCAN relaxation of the perfect supercell, and band edges in the primitive cell, in our DFT code (156 atoms): 12 s on one H200."]}